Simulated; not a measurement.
{"formula": "Cd5(AsO4)3Cl", "space_group": "P6_3/m", "property": "elastic stiffness", "method": {"name": "r²SCAN, from the stresses under strains of about 1% with the atoms relaxed, at 0 K", "program": "dft", "known_error": "In our tests of r²SCAN on semiconductors and insulators without moments, the bulk modulus was typically 6% from the measured one (167 crystals), and the shear modulus 4%, mostly too high (57)."}, "notes": ["The constants are the independent ones, in Voigt's notation, with x along a and y in the plane of a and b.", "The first three moduli are a polycrystal's, as Hill's means of Reuss's and Voigt's bounds, and they give the sound speeds and the Debye temperature. The hydrostatic bulk modulus is a single crystal's, in the limit of zero pressure. The minimum conductivity is Cahill's estimate of what vibrations alone would carry in the same solid fully disordered, at high temperature, and isn't the crystal's.", "An elastically stable crystal can still have unstable vibrations.", "The remaining notes are on the crystal's structure and ground state.", "The gap of an oxide of Zn, Cd, In or tetravalent Sn in r²SCAN is often half the real one."], "structure": {"cell": {"a": 10.099, "c": 6.534}, "sites": [["Cd", "4f", "1/3", "2/3", 0.0025], ["Cd", "6h", 0.2744, 0.0337, 0.25], ["As", "6h", 0.4062, 0.3815, 0.25], ["O", "6h", 0.1599, 0.643, 0.25], ["O", "6h", 0.539, 0.1407, 0.25], ["O", "12i", 0.0825, 0.3443, 0.5463], ["Cl", "2a", 0, 0, 0.25]], "relaxed_in": "r²SCAN", "starting_structure": "a calculated one from the Materials Cloud three-dimensional crystals database, as copied in the data set Massive Atomic Diversity"}, "values": {"bulk_modulus_GPa": 95.0, "shear_modulus_GPa": 31.4, "young_modulus_GPa": 84.7, "poisson_ratio": 0.35, "elastically_stable": true, "elastic_constants_GPa": {"C11": 128, "C12": 61.6, "C13": 78.1, "C33": 184, "C44": 26.1}, "density_g_per_cm3": 5.84, "hydrostatic_bulk_modulus_GPa": 92.6, "bulk_modulus_bounds_GPa": [92.6, 97.3], "shear_modulus_bounds_GPa": [30.8, 31.9], "universal_anisotropy_index": 0.24, "bulk_over_shear_modulus": 3.03, "young_moduli_along_x_y_z_GPa": [86.6, 86.6, 120], "linear_compressibilities_along_x_y_z_per_TPa": [4.66, 4.66, 1.48], "longitudinal_sound_speed_km_per_s": 4.84, "transverse_sound_speed_km_per_s": 2.32, "mean_sound_speed_km_per_s": 2.61, "debye_temperature_K": 324, "minimum_lattice_thermal_conductivity_W_per_m_K": 0.92}, "ground_state": {"method": "r²SCAN", "program": "dft", "energy_above_hull_meV_per_atom": 0, "magnetic_order": "none"}, "run_times": {"this_property": ["r²SCAN relaxation in a fixed cell for the elastic constants, 5 runs (42 atoms, 45 k-points): from 23 s (2 steps) to 1.8 min (5 steps) on 16 vCPUs (Intel Xeon), summing to 5.0 min."]}}